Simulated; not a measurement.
{"formula": "Cd3ZnSe4", "space_group": "P-43m", "property": "Seebeck coefficient against doping and temperature", "of": {"carriers": "holes"}, "method": {"name": "Boltzmann equation at a constant relaxation time, on HSE06's bands with spin–orbit coupling, as our own script fitted them to its levels and r²SCAN's", "program": "The DFT code and BoltzTraP2 26.3.1"}, "notes": ["BoltzTraP2 interpolated the bands from 67 k-points that symmetry leaves distinct, and misses further points near the edges by about 1 meV.", "Each mass is that of one parabolic band with as many holes and the same conductivity or Seebeck coefficient.", "While one sign of carrier conducts, the coefficient depends on how the relaxation time changes with energy, and not on its length. The second set of values has scattering in proportion to the density of states, which in doped crystals missed measurements by more, nearly always falling short, and sometimes had the wrong sign.", "Doping only moves the Fermi level in the static crystal's bands, which is crude at 10²¹ per cm³. Phonon drag and polarons are left out, and whether the crystal can be so doped or so heated isn't calculated.", "The remaining notes are on the crystal's structure and ground state.", "The gap in r²SCAN+rVV10 is typically 20 to 30% too narrow, by our tests."], "caution": "Some of these results are doubtful; see the notes after them.", "values": {"net_doping_per_cm3": [1e+18, 1e+19, 1e+20, 1e+21], "seebeck_coefficient_microvolt_per_K": {"300 K": [512, 317, 140, 45], "600 K": [612, 415, 226, 91], "900 K": [678, 480, 288, 132]}, "seebeck_coefficient_with_scattering_by_density_of_states_microvolt_per_K": {"300 K": [456, 262, 95, 17], "600 K": [549, 352, 166, 39], "900 K": [604, 408, 216, 67]}, "conductivity_over_relaxation_time_1e18_per_ohm_m_s": {"300 K": [0.036, 0.36, 3.5, 30], "600 K": [0.034, 0.34, 3.3, 29], "900 K": [0.032, 0.32, 3.1, 29]}, "undoped_seebeck_coefficient_microvolt_per_K": {"900 K": -633}, "undoped_seebeck_coefficient_with_scattering_by_density_of_states_microvolt_per_K": {"900 K": -862}, "undoped_conductivity_over_relaxation_time_1e18_per_ohm_m_s": {"900 K": 0.00032}, "undoped_carriers_of_each_sign_per_cm3": {"900 K": 1400000000000000.0}, "fermi_level_below_the_valence_band_top_eV": {"300 K": [-0.09, -0.03, 0.06, 0.26], "600 K": [-0.24, -0.12, 0.02, 0.25], "900 K": [-0.41, -0.23, -0.04, 0.23]}, "conductivity_mass_in_electron_masses": {"300 K": [0.77, 0.78, 0.8, 0.95], "600 K": [0.83, 0.83, 0.85, 0.97], "900 K": [0.89, 0.89, 0.9, 0.99]}, "seebeck_mass_in_electron_masses": {"300 K": [1.2, 1.2, 1.2, 1.5], "600 K": [1.3, 1.3, 1.3, 1.6], "900 K": [1.4, 1.4, 1.4, 1.7]}, "highest_power_factor_over_relaxation_time_1e10_W_per_m_K2_s": {"300 K": 6.9, "600 K": 24, "900 K": 50}, "doping_at_that_power_factor_per_cm3": {"300 K": 1e+20, "600 K": 1e+21, "900 K": 1e+21}, "seebeck_coefficient_at_that_power_factor_microvolt_per_K": {"300 K": 128, "600 K": 91, "900 K": 132}, "with_a_coefficient_of_at_least_100_microvolt_per_K": {"highest_power_factor_over_relaxation_time_1e10_W_per_m_K2_s": {"600 K": 23}, "doping_at_that_power_factor_per_cm3": {"600 K": 8e+20}, "seebeck_coefficient_at_that_power_factor_microvolt_per_K": {"600 K": 101}}, "gap_of_these_bands_eV": 1.56}, "structure": {"cell": {"a": 5.984}, "sites": [["Cd", "3c", 0, 0.5, 0.5], ["Zn", "1a", 0, 0, 0], ["Se", "4e", 0.2376, 0.2376, 0.2376]], "relaxed_in": "r²SCAN+rVV10", "starting_structure": "a calculated one from the Materials Project"}, "ground_state": {"method": "r²SCAN+rVV10", "program": "dft", "energy_above_hull_meV_per_atom": 9, "magnetic_order": "none"}, "notes_on_the_results": {"notes": ["The bands are r²SCAN's, corrected by a fit to HSE06's own levels at 34 k-points. Near the edges the fit misses a point that is left out of it by about 1 meV, on average.", "The bands have a gap of 1.56 eV, against a gap of 1.11 eV in r²SCAN with spin–orbit coupling.", "Within 0.3 eV of their top, the valence bands have maxima at Γ (one valley, shared by 2 bands).", "The undoped values hang on the gap, and the coefficient above all on the assumption that electrons and holes have the same relaxation time. At 900 K they hold only for a perfect crystal, since a real one's defects can outnumber so few carriers. At 900 K the coefficient can be tens of μV/K off, since the sums count no state over 18 kT from the Fermi level. At 300 and 600 K the gap is too wide for the sums to give them.", "The highest power factor is sought among the dopings of 10¹⁷ to 10²¹ per cm³ that give the coefficient the carriers' own sign, and leave the Fermi level within 0.5 eV of the gap. At 600 and 900 K it is still rising at one of those limits. At 600 K its coefficient is under 100 μV/K in size, so the carriers' own conduction of heat would leave a poor thermoelectric."], "on_the_method": {"known_error": "In our only tests with gaps over 1 eV in r²SCAN, on three oxides and TiCoSb, whose gaps reach 2.2 eV, it fell short of all 14 measured coefficients, typically by a third."}}, "run_times": {"this_property": ["r²SCAN single point, 2 runs (8 atoms): 8 s (54 k-points) and 8 s (256 k-points) on 4 vCPUs (AMD EPYC).", "r²SCAN single point with band energies, 2 runs (8 atoms, 54 k-points): 7 s (bands at 2 k-points) and 9 s (bands at 19 k-points) on 4 vCPUs (AMD EPYC).", "r²SCAN+SOC single point with band energies, 3 runs (8 atoms, 54 k-points): from 15 s (bands at 19 k-points) to 25 s (bands at 50 k-points) on 16 vCPUs (AMD EPYC), summing to 57 s.", "r²SCAN+SOC single point with band energies, 2 runs (8 atoms, 54 k-points): 21 s (bands at 4 k-points) and 24 s (bands at 8 k-points) on 4 vCPUs (AMD EPYC).", "Gaussian-process model of a hybrid's correction to the bands, 3 runs: 1 to 2 s each on 4 vCPUs, summing to 4 s.", "HSE06+SOC single point with band energies, 3 runs (8 atoms, 3×3×3 k-mesh, light settings): from 2.1 min (bands at 9 k-points) to 3.6 min (bands at 12 k-points) on 16 vCPUs (AMD EPYC), summing to 8.4 min.", "BoltzTraP2, band interpolation and Boltzmann transport (8 atoms, 16 bands, 67 irreducible k-points): 12 s on 4 vCPUs (Intel Xeon).", "BoltzTraP2, band interpolation and search for valleys (8 atoms, 16 bands, 67 irreducible k-points): 8 s on 4 vCPUs (Intel Xeon).", "Together these used 2.6 vCPU-hours."]}}